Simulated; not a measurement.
{"formula": "CaHAsO4·H2O", "space_group": "Pbcn", "property": "one free layer's structure and bands, and the energy to peel it off the crystal", "method": {"name": "r²SCAN+rVV10, with HSE06 for the gap that is marked so", "program": "dft", "known_error": "In our tests its exfoliation energies lay within the wide scatter of measurements for three crystals and 35% under the one measurement for a fourth, the gaps of 11 monolayers were on average a fifth narrower than tunnelling spectra give on a substrate (which itself narrows them), and the ionisation energies of three dichalcogenides were within 0.15 eV of the usual values on a substrate, so that with the narrow gaps their affinities came out 0.4 to 0.6 eV too large, while wide-gap BN's ionisation energy was 1.5 eV too small. Those tests were all without HSE06."}, "notes": ["The layers touch through hydrogen atoms and may be held by hydrogen bonds, which hold none of the crystals in our tests.", "Here k is in the reciprocal vectors of the layer's cell.", "The layer's values leave out spin–orbit coupling.", "The shortest contact between the crystal's layers is H–O.", "The layer was relaxed with about 14 Å of vacuum between its images, keeping its symmetry, and wasn't tested for distortions or unstable vibrations. Its cell is converged to about 0.3% by its stress, with any steps made between relaxations in fixed cells.", "The space group and the ground state are the bulk crystal's, as are the sizes of the errors in the later notes, though their warnings about the method hold for the layer too.", "The remaining notes are on the crystal's structure and ground state.", "The gap in r²SCAN+rVV10 is typically 20 to 30% too narrow, by our tests."], "caution": "Some of these results are doubtful; see the notes after them.", "values": {"exfoliation_energy_meV_per_Å2": 27.0, "exfoliation_energy_meV_per_atom": 37, "exfoliation_energy_without_relaxing_the_layer_meV_per_Å2": 35.9, "layer_band_gap_eV": 5.34, "layer_gap_is_direct": null, "layer_least_direct_gap_eV": 5.36, "layer_least_direct_gap_at": "Γ", "layer_band_gap_hse06_eV": 6.58, "layer_ionisation_energy_eV": 8.41, "layer_electron_affinity_eV": 3.07, "layer_magnetic_order": "none", "layer_thickness_between_outermost_nuclei_Å": 6.58, "layer_strain_when_freed_percent": {"least": -0.8, "greatest": 0.2}, "layer_spacing_in_the_crystal_Å": 7.88, "shortest_contact_between_layers_Å": 1.82}, "structure": {"free_layer": {"layer_group_in_its_standard_setting": "p2_1/b11", "cell": {"a": 6.823, "b": 7.901, "gamma": 90.0}, "columns": ["element", "x", "y", "height_Å"], "atoms": [["Ca", 0.1305, 0.8146, -0.727], ["Ca", 0.3695, 0.3146, -0.727], ["Ca", 0.6305, 0.6854, 0.727], ["Ca", 0.8695, 0.1854, 0.727], ["H", 0.6779, 0.2734, -3.092], ["H", 0.8221, 0.7734, -3.092], ["H", 0.2266, 0.5436, -2.818], ["H", 0.2734, 0.0436, -2.818], ["H", 0.0753, 0.1105, -2.317], ["H", 0.4247, 0.6105, -2.317], ["H", 0.5753, 0.3895, 2.317], ["H", 0.9247, 0.8895, 2.317], ["H", 0.7266, 0.9564, 2.818], ["H", 0.7734, 0.4564, 2.818], ["H", 0.1779, 0.2266, 3.092], ["H", 0.3221, 0.7266, 3.092], ["As", 0.6341, 0.9372, -1.806], ["As", 0.8659, 0.4372, -1.806], ["As", 0.1341, 0.5628, 1.806], ["As", 0.3659, 0.0628, 1.806], ["O", 0.7304, 0.8667, -3.292], ["O", 0.7696, 0.3667, -3.292], ["O", 0.1434, 0.006, -2.559], ["O", 0.3566, 0.506, -2.559], ["O", 0.5345, 0.1258, -2.13], ["O", 0.9655, 0.6258, -2.13], ["O", 0.0322, 0.2963, -1.237], ["O", 0.4678, 0.7963, -1.237], ["O", 0.6935, 0.4413, -0.589], ["O", 0.8065, 0.9414, -0.589], ["O", 0.1936, 0.0587, 0.589], ["O", 0.3064, 0.5587, 0.589], ["O", 0.5322, 0.2037, 1.237], ["O", 0.9677, 0.7037, 1.237], ["O", 0.0345, 0.3742, 2.13], ["O", 0.4655, 0.8742, 2.13], ["O", 0.6434, 0.494, 2.559], ["O", 0.8566, 0.994, 2.559], ["O", 0.2304, 0.6333, 3.292], ["O", 0.2696, 0.1333, 3.292]], "relaxed_in": "r²SCAN+rVV10"}, "bulk_crystal": {"cell": {"a": 6.877, "b": 7.885, "c": 15.766}, "sites": [["Ca", "8d", 0.1238, 0.1844, 0.0459], ["H", "8d", 0.0841, 0.1254, 0.6498], ["H", "8d", 0.172, 0.0126, 0.2137], ["H", "8d", 0.1857, 0.236, 0.3118], ["As", "8d", 0.1258, 0.4393, 0.8875], ["O", "8d", 0.0438, 0.303, 0.577], ["O", "8d", 0.0448, 0.3677, 0.364], ["O", "8d", 0.1074, 0.0051, 0.6595], ["O", "8d", 0.2037, 0.0626, 0.465], ["O", "8d", 0.2181, 0.3533, 0.7943]], "relaxed_in": "r²SCAN+rVV10", "starting_structure": "a measured one from the Crystallography Open Database"}}, "ground_state": {"method": "r²SCAN+rVV10", "program": "dft", "energy_above_hull_meV_per_atom": 5, "magnetic_order": "none"}, "notes_on_the_results": {"notes": ["The layer changes its shape when it's freed, with atoms moving by up to 1.0 Å.", "The layer's gap comes out indirect, with its valence top at a point near k = (0.42, 0.22) and its conduction bottom at Γ, but by under 0.1 eV, too little for the method to settle.", "In HSE06, by the DFT code, at the same positions and without spin–orbit coupling, the layer's gap is 6.58 eV, direct or nearly so. The crystal's gap in HSE06 is 6.28 eV."]}, "run_times": {"this_property": ["r²SCAN+rVV10 single point, 12 runs: from 13 s (40 atoms, 12 k-points, cell with vacuum) to 41 s (80 atoms, 24 k-points) on 16 vCPUs (AMD EPYC), summing to 5.6 min.", "r²SCAN+rVV10 relaxation in a fixed cell, 6 runs: from 21 s (40 atoms, 12 k-points, cell with vacuum, 6 steps) to 85 s (80 atoms, 24 k-points, 11 steps) on 16 vCPUs (AMD EPYC), summing to 4.3 min.", "r²SCAN+rVV10 single point with band energies, 2 runs (40 atoms, 12 k-points, cell with vacuum): 36 s (bands at 38 k-points) and 38 s (bands at 35 k-points) on 16 vCPUs (AMD EPYC).", "HSE06 single point with band energies, 2 runs: 41 s (40 atoms, 9 k-points, bands at 3 k-points, cell with vacuum) and 42 s (80 atoms, 8 k-points, bands at 1 k-point) on 32 vCPUs (AMD EPYC).", "Together these used 3.7 vCPU-hours."]}}